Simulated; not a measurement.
{"formula": "SiO2", "space_group": "P4_12_12", "property": "dielectric response", "method": {"name": "r²SCAN perturbation theory, at 0 K", "program": "dft", "known_error": "In our tests against measurements, in r²SCAN, electronic permittivities of main-group and closed-shell compounds were typically 4% too high (65 crystals), and static ones under 20 were 4% off (85, mostly measured at room temperature)."}, "notes": ["The indices and the reflectance, at normal incidence, hold well below the gap and above the vibrations, and the polarisability is by Clausius and Mossotti's relation. A single permittivity is a mean over directions, and the single index and the reflectance follow from the mean electronic permittivity. The principal indices are listed lowest first, and the birefringence is their spread.", "Tensors have x along a and y in the plane of a and b, and a Born tensor is that of the atom at its site's listed position, with a row for each direction of the field.", "The listed frequencies are harmonic, at Γ and transverse, with each degenerate set given once. Stability away from Γ wasn't calculated.", "The static permittivity is for a cell that keeps its shape, so it leaves out any part from a piezoelectric strain.", "The remaining notes are on the crystal's structure and ground state.", "A real form can lie above another if it is made at high pressure or temperature. DFT can also misrank two forms, as r²SCAN puts rutile above anatase, and hcp Co above bcc.", "The gap in r²SCAN is typically 20 to 30% too narrow, by our tests."], "caution": "The crystal's structure or ground state is in some doubt; see the notes after the results.", "structure": {"cell": {"a": 4.984, "c": 6.926}, "sites": [["Si", "4a", 0.1982, 0.1982, 0], ["O", "8b", 0.1081, 0.7616, 0.4309]], "relaxed_in": "r²SCAN", "starting_structure": "a measured one from the Crystallography Open Database"}, "values": {"static_permittivity": 3.92, "electronic_permittivity": 2.2, "ionic_permittivity": 1.72, "refractive_index": 1.48, "principal_refractive_indices": [1.481, 1.484, 1.484], "birefringence": 0.004, "reflectance_below_the_gap": 0.038, "electronic_polarisability_Å3_per_formula_unit": 2.93, "static_permittivity_tensor": [[3.99, 0, 0], [0, 3.99, 0], [0, 0, 3.78]], "electronic_permittivity_tensor": [[2.2, 0, 0], [0, 2.2, 0], [0, 0, 2.19]], "born_charges_e": [{"site": "Si", "mean": 3.34, "tensor": [[3.35, 0.02, -0.17], [0.02, 3.35, 0.17], [0.33, -0.33, 3.3]]}, {"site": "O", "mean": -1.67, "tensor": [[-2.29, 0.22, 0.79], [0.16, -1.06, -0.07], [0.79, -0.21, -1.65]]}], "infrared_active_frequencies_cm-1": [151, 273, 293, 382, 470, 495, 617, 787, 793, 1085, 1088, 1199], "permittivity_that_each_adds": [0.05, 0.01, 0.09, 0.11, 0.57, 0.2, 0.05, 0.06, 0.0, 0.4, 0.19, 0.01], "other_optical_frequencies_cm-1": [48, 119, 228, 283, 366, 378, 419, 444, 782, 786, 1082, 1085, 1135], "highest_polar_longitudinal_frequency_cm-1": 1246}, "measured": ["The measured highest infrared-active phonon that isn't an LO mode is 1196 cm⁻¹, by infrared spectroscopy, on a powder (quoted by Coh and Vanderbilt, arXiv:0806.3737, 2008).", "The measured electronic permittivity is 2.2, along c (quoted by Donadio et al., arXiv:cond-mat/0308077, 2003).", "The measured electronic permittivity is 2.21, in the basal plane (quoted by Donadio et al., arXiv:cond-mat/0308077, 2003).", "The measured refractive index is 1.484, for light polarised along c (Swanson and Tatge, 1953).", "The measured refractive index is 1.486, for light polarised in the basal plane (Swanson and Tatge, 1953).", "A measured frequency includes anharmonicity, which a harmonic one leaves out, and a mode that the measurement doesn't see can lie higher.", "An index that is measured with visible or near-infrared light lies above its long-wavelength limit, and the more so the nearer the light is to the gap.", "Measured: electronic permittivity 2.211 (in the basal plane).", "Measured: highest zone-centre phonon 1196 cm⁻¹ (powder, infrared spectroscopy).", "Measured: refractive index 1.487 (low-cristobalite, at 589 nm, 298 K, synthetic, mean index, white light, immersion).", "Measured: size of the birefringence 0.003 (β-cristobalite (low), at 589 nm).", "Measured: size of the birefringence 0.003 (α-cristobalite, at 589 nm, approximate value).", "Measured: static permittivity 3.81 (cristobalite, ceramic, microwave frequency)."], "ground_state": {"method": "r²SCAN", "program": "dft", "energy_above_hull_meV_per_atom": 7, "magnetic_order": "none"}, "notes_on_the_results": {"notes": ["Of the 1.72 that the ions add to the mean permittivity, 0.57 comes from the vibration at 470 cm⁻¹ (kinetic energy 71% O and 29% Si), 0.40 from that at 1085 cm⁻¹ (77% O and 23% Si) and 0.20 from that at 495 cm⁻¹ (69% O and 31% Si). The lowest vibration that adds 0.1 or more is at 382 cm⁻¹ (78% O and 22% Si), and adds 0.11. The polar vibrations' mean frequency, weighted by what each adds and taken over inverse squares, is 532 cm⁻¹. That leaves out those under 293 cm⁻¹, which together add only 0.06.", "The lowest optical vibration's kinetic energy is 98% O, and the highest one's 78% O and 22% Si.", "The remaining notes are on the crystal's structure and ground state.", "The crystal lies 7 meV per atom above another structure of this formula, a measured one (COD 9005017) in space group P3_221."]}, "run_times": {"this_property": ["r²SCAN DFPT Γ-point phonons, permittivity and Born charges with their ground state (12 atoms, 64 k-points, 64-point k-mesh for the density and further k-points of its own for the field's response): 19 s on 16 vCPUs (AMD EPYC)."]}}